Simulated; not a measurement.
{"formula": "Y4SbSe3", "space_group": "I4/mmm", "property": "Mössbauer parameters", "of": {"nucleus": "121Sb"}, "method": {"name": "r²SCAN+rVV10", "program": "dft", "known_error": "In our tests its isomer shifts missed 16 measured ones by 0.5 mm/s on average, and its quadrupole couplings missed 83 measured ones of various elements, three of them Sb's, by 10% in the median."}, "notes": ["The parameters are for atoms at rest. Velocities are for the γ ray of 37.13 keV. The coupling is eQVzz, for the ground level's tabulated quadrupole moment Q of −543 mb (Stone, IAEA, INDC(NDS)-0833, 2021).", "The isomer shift is against InSb, from the density at the nucleus by a straight line that is fitted to the measured shifts of 16 sites. In our tests that line put InSb itself at +0.47 mm/s, and not at zero. How well it ranks similar crystals hasn't been tested.", "Spin–orbit coupling is left out, which can move the gradients at and beside Sb. In our tests it moved some heavy elements' by next to nothing, and Bi's in Bi₂Se₃ by over half."], "caution": "The crystal's structure or ground state is in some doubt; see the notes after the results.", "values": {"sites": {"Sb": {"isomer_shift_mm_per_s": 1.77, "quadrupole_coupling_mm_per_s": -0.65, "Vzz_1e21_V_per_m2": 1.47, "asymmetry": 0, "Vzz_axis": "along c (towards a neighbouring Y)"}}}, "structure": {"cell": {"a": 5.868, "c": 11.709}, "sites": [["Y", "4c", 0, 0.5, 0], ["Y", "4e", 0, 0, 0.2551], ["Sb", "2a", 0, 0, 0], ["Se", "2b", 0, 0, 0.5], ["Se", "4d", 0, 0.5, 0.25]], "relaxed_in": "r²SCAN+rVV10", "starting_structure": "a calculated one, made by putting other elements into a structure from the Materials Project or the Crystallography Open Database and relaxing it with the learned potential PET-OMat"}, "ground_state": {"method": "r²SCAN+rVV10", "program": "dft", "energy_above_hull_meV_per_atom": 14, "magnetic_order": "none"}, "notes_on_the_results": {"notes": ["By Löwdin's projections, Sb's valence shell holds 1.46 s and 4.00 p electrons, of which the p orbital along the axis of Vzz holds 1.34 electrons, and the two across it 1.33 each on average. These counts move charge from anions to cations, so they compare only between sites with like neighbours, and to about 0.03 electron. In our tests an imbalance of under 0.2 electron followed the gradient poorly. In a few test crystals an s electron was worth about −19 mm/s of shift, and a p electron +1.", "The remaining notes are on the crystal's structure and ground state.", "Another structure of this formula, one from Alexandria in space group Cmmm, lies 6 meV per atom below the crystal."]}, "run_times": {"this_property": ["r²SCAN+rVV10 single point with electric field gradients, 2 runs (8 atoms): 9 s (972 k-points) and 15 s (2,025 k-points) on 16 vCPUs (AMD EPYC).", "r²SCAN+rVV10 single point (8 atoms, 432 k-points): 19 s on 4 vCPUs (AMD EPYC).", "Together these used 7.7 vCPU-minutes."]}}